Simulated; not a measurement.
{"guest": "Nb", "face": "C49-TiSi₂(021)", "about": "Nb in place of Ti, from the face inwards. That bears on whether it gathers at the face of a growing film of TiSi2, or is buried in it. The face was cut from the crystal with a = 3.54, b = 13.59, c = 3.57 Å, with Si outermost. By rev-vdW-DF2's static energies this ending would take up more Si even at the film's Si-poor limit, so the real face would probably be partly covered.", "method": "Plane-wave PAW DFT in VASP 6.6.1, with its usual datasets at 450 eV. rev-vdW-DF2 made the structures, from the proposals of the learned potential PET-MAD. RPBE, BEEF-vdW and r²SCAN+rVV10 are single points on those, with all lengths scaled to each one's own lattice. The face is an ideal one, in a small cell with no other defect, and energies are electronic unless they say otherwise. The slab is Ti24Si48, 11.8 Å thick with its lowest 24 atoms held, in a cell of 0.81 nm² by 25.3 Å. Its k-mesh is 2×2 shifted for structures and 4×4 shifted for energies, which are extrapolated from a Gaussian smearing of 0.2 eV, and have a dipole correction. The slab's runs have no spin, and each state was tested for a magnet from one start in rev-vdW-DF2. Against rev-vdW-DF2's, lengths are +0.8% in RPBE, -0.1% in BEEF-vdW, -0.4% in r²SCAN+rVV10. The guest is counted from solid Nb, and the atom that it replaces from solid Ti, which needn't be in equilibrium with this compound.", "search": "One Ti atom was replaced in each of 4 of its planes. At each site, PET-MAD relaxed 32 starts up to 1.5 Å off the site, and DFT the lowest one or two that stayed within 2.4 Å of it and left the other atoms on theirs. Any structure in which whole planes of the film had slid was set aside, even if lower, since these values are for the unfaulted film. The guest may be lower between the atoms, on top of the face, or where a neighbour has filled the site, none of which is sought here, and nor is any barrier.", "known_errors": ["Our check against measurements, mostly quoted ones, had only lone atoms in pure metals, with no halogen and only two on a lattice site. It added the interstitials' zero-point energies. For the deepest H's energy against the enthalpy of solution in the bulk, in 14 cases (H), rev-vdW-DF2 was off by a mean 0.11 eV (24% of their mean size), and by 21% in the changes between them, which met our mark. The first figure is 42% in RPBE, 52% in BEEF-vdW and 23% in r²SCAN+rVV10. For the face's state against the deepest, beside the enthalpy of segregation, in 15 cases (C, S, Si and H), rev-vdW-DF2 was off by a mean 0.29 eV (23% of their mean size), and by 56% in the changes between them, which missed our mark. The first figure is 25% in RPBE, 25% in BEEF-vdW and 30% in r²SCAN+rVV10. Those on a lattice site were off by 0.70 eV (50%) and 0.75 eV (79%), against measurements that we had marked beforehand as weak.", "In random samples, the differences between a case's states and tops moved by a mean 0.01 eV (1% of their mean size) and at most 0.10 eV, in 174 cases, with two more k-points each way in rev-vdW-DF2. Lone atoms' formation energies then moved by a mean 0.01 eV (1% of their mean size) and at most 0.14 eV, in 171 cases. The Bader charges' grid wasn't tested.", "Our DFT code, a second code with its own datasets, differed on the energies between states and tops by a mean 0.02 eV (1% of their mean size) and at most 0.14 eV, in 122 cases, and in r²SCAN+rVV10 by a mean 0.02 eV (1% of their mean size) and at most 0.15 eV, in 122 cases. It didn't repeat the formation energies.", "On lattice sites, a larger slab moved those differences in rev-vdW-DF2 by a mean 0.11 eV (13% of their mean size) and at most 0.53 eV, in 18 cases, and the formation energies by a mean 0.09 eV (5% of their mean size) and at most 0.59 eV, in 20 cases.", "Between the atoms, a larger slab moved those differences in rev-vdW-DF2 by a mean 0.08 eV (4% of their mean size) and at most 0.37 eV, in 9 cases, and the formation energies by a mean 0.05 eV (4% of their mean size) and at most 0.20 eV, in 9 cases.", "With three times the starts, on the same potential, 1 of 119 states and 1 of 15 tops were new or over 0.05 eV lower."], "sites": [{"site_under_the_outermost_atoms_Å": 1.0, "the_guest_lies": "in the site", "formation_energy_eV": {"rev-vdW-DF2": 0.27, "RPBE": 0.18, "BEEF-vdW": 0.22, "r²SCAN+rVV10": 0.21, "range": "0.09 eV, 41% of their mean size", "signs": "agree"}, "energy_over_that_at_4.5_Å_eV": {"rev-vdW-DF2": -0.04, "RPBE": -0.05, "BEEF-vdW": -0.04, "r²SCAN+rVV10": -0.05, "range": "0.01 eV, of values near zero", "signs": "agree"}, "in_rev-vdW-DF2": {"move_off_the_site_Å": 0.06, "height_over_the_clean_face's_outermost_atoms_Å": -1.1, "nearest_neighbours_Å": {"Si": [2.59, 2.59, 2.6, 2.68, 2.68, 2.68, 2.68, 2.69], "Ti": [3.23]}, "bader_charge_e": 0.85, "largest_move_of_a_film_atom_Å": 0.03, "it_and_its_neighbours_Å": "Nb 0.00 0.00 -1.10; Si 0.16 -2.28 -2.32; Si 2.18 0.66 -2.32; Si -0.80 0.55 -3.52; Si 2.38 0.52 0.02; Si 0.36 -2.41 0.02; Si -2.55 -0.41 -1.83; Si -0.52 2.53 -1.83; Si -2.11 1.46 -0.27; Ti 2.66 -1.84 -1.29"}}, {"site_under_the_outermost_atoms_Å": 1.3, "the_guest_lies": "in the site", "formation_energy_eV": {"rev-vdW-DF2": 0.24, "RPBE": 0.16, "BEEF-vdW": 0.19, "r²SCAN+rVV10": 0.2, "range": "0.08 eV, 41% of their mean size", "signs": "agree"}, "energy_over_that_at_4.5_Å_eV": {"rev-vdW-DF2": -0.07, "RPBE": -0.06, "BEEF-vdW": -0.07, "r²SCAN+rVV10": -0.06, "range": "0.01 eV, of values near zero", "signs": "agree"}, "in_rev-vdW-DF2": {"move_off_the_site_Å": 0.03, "height_over_the_clean_face's_outermost_atoms_Å": -1.32, "nearest_neighbours_Å": {"Si": [2.57, 2.57, 2.67, 2.71, 2.71, 2.76, 2.76, 2.78, 2.78]}, "bader_charge_e": 0.82, "largest_move_of_a_film_atom_Å": 0.04, "it_and_its_neighbours_Å": "Nb 0.00 0.00 -1.32; Si 1.35 1.24 -3.12; Si -0.68 -1.71 -3.12; Si 2.16 -1.49 -1.82; Si -2.30 -0.55 0.01; Si -0.30 2.34 0.01; Si -0.52 2.52 -2.32; Si -2.54 -0.40 -2.32; Si 0.53 -2.52 -0.25; Si 2.54 0.39 -0.25"}}, {"site_under_the_outermost_atoms_Å": 4.2, "the_guest_lies": "in the site", "formation_energy_eV": {"rev-vdW-DF2": 0.25, "RPBE": 0.16, "BEEF-vdW": 0.19, "r²SCAN+rVV10": 0.19, "range": "0.09 eV, 46% of their mean size", "signs": "agree"}, "energy_over_that_at_4.5_Å_eV": {"rev-vdW-DF2": -0.06, "RPBE": -0.06, "BEEF-vdW": -0.07, "r²SCAN+rVV10": -0.07, "range": "0.01 eV, of values near zero", "signs": "agree"}, "in_rev-vdW-DF2": {"move_off_the_site_Å": 0.01, "height_over_the_clean_face's_outermost_atoms_Å": -4.18, "nearest_neighbours_Å": {"Si": [2.6, 2.6, 2.6, 2.6, 2.68, 2.68, 2.69, 2.7, 2.97, 2.97]}, "bader_charge_e": 0.78, "largest_move_of_a_film_atom_Å": 0.05, "it_and_its_neighbours_Å": "Nb 0.00 0.00 -4.18; Si 2.19 0.66 -5.43; Si 0.16 -2.28 -5.43; Si -1.17 -1.36 -2.30; Si 0.86 1.58 -2.30; Si -0.46 2.48 -5.10; Si -2.48 -0.45 -5.10; Si -0.77 0.53 -6.71; Si -2.15 1.49 -3.49; Si 0.72 -2.65 -3.06; Si 2.74 0.27 -3.06"}}, {"site_under_the_outermost_atoms_Å": 4.5, "the_guest_lies": "in the site", "formation_energy_eV": {"rev-vdW-DF2": 0.31, "RPBE": 0.23, "BEEF-vdW": 0.26, "r²SCAN+rVV10": 0.26, "range": "0.08 eV, 30% of their mean size", "signs": "agree"}, "in_rev-vdW-DF2": {"move_off_the_site_Å": 0.02, "height_over_the_clean_face's_outermost_atoms_Å": -4.45, "nearest_neighbours_Å": {"Si": [2.61, 2.61, 2.61, 2.61, 2.67, 2.7, 2.7, 2.8, 2.84, 2.84]}, "bader_charge_e": 0.78, "largest_move_of_a_film_atom_Å": 0.04, "it_and_its_neighbours_Å": "Nb 0.00 0.00 -4.45; Si 1.22 1.33 -6.34; Si -2.11 -0.72 -3.09; Si -0.81 -1.61 -6.34; Si -0.07 2.23 -3.09; Si 2.14 -1.48 -5.08; Si 0.44 -2.47 -3.47; Si 2.47 0.46 -3.47; Si 0.72 -0.50 -1.80; Si -0.61 2.59 -5.45; Si -2.64 -0.34 -5.45"}}], "run_times": ["rev-vdW-DF2 single points on a crystal at several volumes in VASP, 3 runs (1 to 6 atoms): 382 to 1,139 s each on 16 vCPUs (AMD EPYC).", "RPBE single points on a crystal at several volumes in VASP, 3 runs (1 to 6 atoms): 25 to 303 s each on 16 vCPUs (AMD EPYC, Intel Xeon).", "BEEF-vdW single points on a crystal at several volumes in VASP, 3 runs (1 to 6 atoms): 380 to 1,017 s each on 16 vCPUs (AMD EPYC).", "r²SCAN+rVV10 single points on a crystal at several volumes in VASP, 3 runs (1 to 6 atoms): 96 to 1,072 s each on 16 vCPUs (AMD EPYC).", "a search with the learned potential PET-MAD, 5 runs (72 atoms): 45 to 75 s each on 16 vCPUs (AMD EPYC, Intel Xeon).", "rev-vdW-DF2 relaxation of a slab in VASP, with the learned potential PET-MAD choosing the steps, 6 runs (72 atoms): 470 to 1,088 s each on 16 vCPUs (AMD EPYC, Intel Xeon).", "rev-vdW-DF2 single point on a slab in VASP, with Bader's charges by critic2, 5 runs (72 atoms): 832 to 1,464 s each on 16 vCPUs (AMD EPYC, Intel Xeon).", "RPBE, BEEF-vdW and r²SCAN+rVV10 single points on a slab in VASP, 5 runs (72 atoms): 4,184 to 7,128 s each on 16 vCPUs (AMD EPYC, Intel Xeon).", "rev-vdW-DF2 test for spin in VASP, 5 runs (72 atoms): 681 to 1,250 s each on 16 vCPUs (AMD EPYC, Intel Xeon)."]}